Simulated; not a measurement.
{"formula": "BaSi2O2N2", "space_group": "Cmc2_1", "property": "infrared spectrum", "method": {"name": "r²SCAN, from the harmonic vibrations at Γ and the Born charges", "program": "dft", "known_error": "In our tests of r²SCAN on 200 measured infrared and Raman lines of 41 crystals, half of the frequencies were within 1.6% and nine in ten within 7%, soft ones worst, but no intensity was compared with a measurement."}, "notes": ["By symmetry, the optical modes are 10A2, seen in Raman spectra alone; and 10A1 + 9B1 + 10B2, seen in both Raman and infrared spectra.", "Only a few kinds of bond are examined in naming a mode's motion, so it may also stretch others.", "The lines are at their harmonic, transverse frequencies. Stability away from Γ wasn't calculated. Intensities are areas, averaged over directions and for a mole of the formula as it's written. A relative one has the largest as 100, and is null where symmetry forbids the line. Brackets give the direction of the field that is absorbed. Only the main shares of the kinetic energy are given.", "The remaining notes are on the crystal's structure and ground state.", "The gap in r²SCAN is typically 20 to 30% too narrow, by our tests."], "caution": "Some of these results are doubtful; see the notes after them.", "values": {"infrared_active_lines": 29, "strongest_line_cm-1": 843, "its_intensity_km_per_mol": 1498, "total_intensity_km_per_mol": 6589, "highest_polar_longitudinal_frequency_cm-1": 1087, "lines": [{"frequency_cm-1": 45, "symmetry": "B2 (∥ b)", "relative_intensity": 7, "raman_active": true, "kinetic_energy": "Ba 46%, Si 25%, O 17%"}, {"frequency_cm-1": 49, "symmetry": "A2", "relative_intensity": null, "raman_active": true, "kinetic_energy": "Ba 99%"}, {"frequency_cm-1": 111, "symmetry": "A1 (∥ c)", "relative_intensity": 6, "raman_active": true, "kinetic_energy": "Ba 45%, Si 31%, N 17%"}, {"frequency_cm-1": 114, "symmetry": "A1 (∥ c)", "relative_intensity": 0, "raman_active": true, "kinetic_energy": "Ba 97%"}, {"frequency_cm-1": 129, "symmetry": "B2 (∥ b)", "relative_intensity": 0, "raman_active": true, "kinetic_energy": "Ba 100%"}, {"frequency_cm-1": 145, "symmetry": "B1 (∥ a)", "relative_intensity": 13, "raman_active": true, "kinetic_energy": "Ba 45%, N 21%, Si 20%"}, {"frequency_cm-1": 186, "symmetry": "B2 (∥ b)", "relative_intensity": 5, "raman_active": true, "kinetic_energy": "O 52%, N 35%"}, {"frequency_cm-1": 197, "symmetry": "A1 (∥ c)", "relative_intensity": 0, "raman_active": true, "kinetic_energy": "O 74%"}, {"frequency_cm-1": 215, "symmetry": "A2", "relative_intensity": null, "raman_active": true, "kinetic_energy": "O 74%"}, {"frequency_cm-1": 233, "symmetry": "A2", "relative_intensity": null, "raman_active": true, "kinetic_energy": "O 82%"}, {"frequency_cm-1": 254, "symmetry": "A1 (∥ c)", "relative_intensity": 9, "raman_active": true, "kinetic_energy": "O 45%, N 42%"}, {"frequency_cm-1": 256, "symmetry": "B1 (∥ a)", "relative_intensity": 0, "raman_active": true, "kinetic_energy": "O 89%"}, {"frequency_cm-1": 282, "symmetry": "B1 (∥ a)", "relative_intensity": 1, "raman_active": true, "kinetic_energy": "O 92%"}, {"frequency_cm-1": 300, "symmetry": "B2 (∥ b)", "relative_intensity": 0, "raman_active": true, "kinetic_energy": "O 94%"}, {"frequency_cm-1": 345, "symmetry": "A2", "relative_intensity": null, "raman_active": true, "kinetic_energy": "O 44%, Si 41%, N 15%"}, {"frequency_cm-1": 378, "symmetry": "B2 (∥ b)", "relative_intensity": 14, "raman_active": true, "kinetic_energy": "Si 53%, O 34%"}, {"frequency_cm-1": 385, "symmetry": "A1 (∥ c)", "relative_intensity": 22, "raman_active": true, "kinetic_energy": "O 38%, Si 36%, N 26%"}, {"frequency_cm-1": 415, "symmetry": "A1 (∥ c)", "relative_intensity": 3, "raman_active": true, "kinetic_energy": "Si 49%, O 38%"}, {"frequency_cm-1": 426, "symmetry": "A2", "relative_intensity": null, "raman_active": true, "kinetic_energy": "N 61%, Si 28%"}, {"frequency_cm-1": 446, "symmetry": "B1 (∥ a)", "relative_intensity": 0, "raman_active": true, "kinetic_energy": "Si 64%, N 22%"}, {"frequency_cm-1": 477, "symmetry": "A2", "relative_intensity": null, "raman_active": true, "kinetic_energy": "Si 68%, O 20%"}, {"frequency_cm-1": 494, "symmetry": "B2 (∥ b)", "relative_intensity": 11, "raman_active": true, "kinetic_energy": "N 58%, Si 24%, O 18%"}, {"frequency_cm-1": 503, "symmetry": "A1 (∥ c)", "relative_intensity": 8, "raman_active": true, "kinetic_energy": "Si 52%, N 27%, O 21%"}, {"frequency_cm-1": 557, "symmetry": "B1 (∥ a)", "relative_intensity": 4, "raman_active": true, "kinetic_energy": "N 66%, Si 25%"}, {"frequency_cm-1": 623, "symmetry": "A2", "relative_intensity": null, "raman_active": true, "kinetic_energy": "Si 76%, N 18%"}, {"frequency_cm-1": 628, "symmetry": "B1 (∥ a)", "relative_intensity": 5, "raman_active": true, "kinetic_energy": "Si 82%"}, {"frequency_cm-1": 694, "symmetry": "B2 (∥ b)", "relative_intensity": 0, "raman_active": true, "kinetic_energy": "Si 95%"}, {"frequency_cm-1": 843, "symmetry": "A1 (∥ c)", "relative_intensity": 100, "raman_active": true, "kinetic_energy": "N 71%, Si 29%"}, {"frequency_cm-1": 879, "symmetry": "B1 (∥ a)", "relative_intensity": 0, "raman_active": true, "kinetic_energy": "N 71%, O 16%"}, {"frequency_cm-1": 886, "symmetry": "A2", "relative_intensity": null, "raman_active": true, "kinetic_energy": "N 83%"}, {"frequency_cm-1": 888, "symmetry": "B2 (∥ b)", "relative_intensity": 99, "raman_active": true, "kinetic_energy": "N 74%, Si 26%"}, {"frequency_cm-1": 906, "symmetry": "A1 (∥ c)", "relative_intensity": 12, "raman_active": true, "kinetic_energy": "N 83%, Si 16%"}, {"frequency_cm-1": 908, "symmetry": "A2", "relative_intensity": null, "raman_active": true, "kinetic_energy": "O 59%, Si 37%", "motion": "stretches Si–O"}, {"frequency_cm-1": 915, "symmetry": "B2 (∥ b)", "relative_intensity": 5, "raman_active": true, "kinetic_energy": "N 63%, O 31%"}, {"frequency_cm-1": 918, "symmetry": "B1 (∥ a)", "relative_intensity": 72, "raman_active": true, "kinetic_energy": "O 47%, Si 39%", "motion": "stretches Si–O"}, {"frequency_cm-1": 962, "symmetry": "B2 (∥ b)", "relative_intensity": 0, "raman_active": true, "kinetic_energy": "O 36%, N 33%, Si 32%", "motion": "stretches Si–O"}, {"frequency_cm-1": 968, "symmetry": "A2", "relative_intensity": null, "raman_active": true, "kinetic_energy": "N 86%"}, {"frequency_cm-1": 989, "symmetry": "B1 (∥ a)", "relative_intensity": 40, "raman_active": true, "kinetic_energy": "N 80%, Si 19%"}, {"frequency_cm-1": 1025, "symmetry": "A1 (∥ c)", "relative_intensity": 3, "raman_active": true, "kinetic_energy": "O 61%, Si 38%", "motion": "stretches Si–O"}]}, "structure": {"cell": {"a": 14.407, "b": 5.333, "c": 4.834}, "sites": [["Ba", "4a", 0, 0.2442, 0], ["Si", "8b", 0.1999, 0.3386, 0.4469], ["O", "8b", 0.0932, 0.2618, 0.5014], ["N", "8b", 0.2207, 0.3676, 0.0927]], "relaxed_in": "r²SCAN", "starting_structure": "a calculated one from the Alexandria database"}, "ground_state": {"method": "r²SCAN", "program": "dft", "energy_above_hull_meV_per_atom": 0, "magnetic_order": "none"}, "notes_on_the_results": {"notes": ["The second strongest line, at 888 cm⁻¹, is 99% as strong as the strongest, so a small error could make them change places.", "The Born charges, as means over directions and each element's atoms, are 2.80 for Ba, 3.16 for Si, −2.12 for O and −2.44 for N. A line's dipole needn't follow from the mean Born charges, since their principal values run from −2.62 to −1.74 for O and from −2.89 to −1.56 for N.", "The stiffness against its softest strain is too small, or too uncertain, to tell whether the structure is mechanically stable."]}, "run_times": {"this_property": ["r²SCAN DFPT Γ-point phonons, permittivity and Born charges with their ground state (14 atoms, 75 k-points, further k-points of its own for the field's response): 26 s on 16 vCPUs (AMD EPYC)."]}}